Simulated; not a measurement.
{"formula": "K2PaNpN4", "space_group": "P2/m", "property": "effective masses", "method": {"name": "r²SCAN without spin–orbit coupling or phonons, as the bare bands' conductivity masses, averaged over each edge's carriers at 300 K", "program": "The DFT code and BoltzTraP2 26.3.1"}, "notes": ["A carrier's mass is the harmonic mean over directions.", "The distance to the next band is the least at one k-point, among the states within 0.1 eV of the edge.", "A density-of-states mass is that of one band with both spins which would hold as many carriers.", "The moments are held in their order, which a real crystal may have lost at 300 K. Another order, even of nearly the same energy, can halve or double a heavy mass.", "Values are capped at 50 mₑ. A heavier mass is only rough, and the interpolation's noise can make it far too light.", "In reality an actinide's 5f bands are much changed by spin–orbit coupling and by correlation, which are left out, so the figures for any edge that is made of them are only a rough guide.", "Coordinates of k are in the reciprocal axes of the conventional cell.", "The remaining notes are on the crystal's structure and ground state.", "Few compounds of Pa have been made, so a missing competing phase is likelier than usual.", "A partly filled 5f shell has several states in r²SCAN, and a calculation can end in one that is up to 0.1 eV per atom above the lowest, with another gap and another ranking of the magnetic orders.", "The ground state's moments on neptunium are the spins alone, without the orbital moments that spin–orbit coupling brings. The real moments on neptunium, and their order, may be quite different, or they may vanish.", "r²SCAN puts the filled 5f levels of neptunium too high and the empty ones too low, so the real gap may be much wider than r²SCAN's.", "With spin–orbit coupling a gap in r²SCAN is usually too narrow, so it needn't be nearer the real one than the gap without.", "r²SCAN can choose the wrong magnetic order, or give one to a crystal that really has none."], "caution": "Some of these results are doubtful; see the notes after them.", "structure": {"cell": {"a": 6.064, "b": 3.647, "c": 6.615, "beta": 105.75}, "sites": [["K", "1a", 0, 0, 0], ["K", "1e", 0.5, 0.5, 0], ["Pa", "1f", 0, 0.5, 0.5], ["Np", "1g", 0.5, 0, 0.5], ["N", "2m", 0.2408, 0, 0.6607], ["N", "2n", 0.2642, 0.5, 0.3359]], "relaxed_in": "r²SCAN", "starting_structure": "a calculated one from the Alexandria database"}, "values": {"electron_mass_mₑ": 3.3, "electron_masses_by_direction_mₑ": {"along b": 2.4, "at 16° from a": 2.5, "at 16° from the normal to the ab plane": 12}, "electron_density_of_states_mass_mₑ": 3.9, "effective_density_of_conduction_states_at_300_K_per_cm3": 1.9e+20, "conduction_bottom_at": "zone-boundary point k = (0, 0, 0.5)", "distance_to_the_next_conduction_band_of_its_spin_eV": 0.03, "distance_to_the_conduction_bottom_of_the_other_spin_eV": 0.36, "hole_mass_mₑ": 9.3, "hole_masses_by_direction_mₑ": {"along a": 5.3, "along b": 8.4, "normal to the ab plane": "over 50"}, "hole_density_of_states_mass_mₑ": 7.3, "effective_density_of_valence_states_at_300_K_per_cm3": 5e+20, "valence_top_at": "zone-boundary point k = (0.5, 0.5, −0.5)", "distance_to_the_next_valence_band_of_its_spin_eV": 0.29, "distance_to_the_valence_top_of_the_other_spin_eV": 0.52}, "ground_state": {"method": "r²SCAN", "program": "dft", "energy_above_hull_meV_per_atom": 32, "magnetic_order": "ferromagnetic", "kind_of_order_is_decided_in_this_method": false}, "notes_on_the_results": {"notes": ["Holes, whose edge lies at the zone-boundary point k = (0.5, 0.5, −0.5): 5.31 mₑ along a, 8.39 along b and 63 normal to the ab plane, with a harmonic mean of 9.28. Their density-of-states mass, that of one band with both spins which would hold as many carriers as all their valleys do, is 7.31 mₑ. At the edge's own wavevector, the next band of its spin lies 0.52 eV lower. Among the states within 0.1 eV of the edge, that vertical distance falls to about 0.29 eV. The other spin's edge lies about 0.52 eV lower.", "The gap of these bands, 0.99 eV, is well under HSE06's, 2.07, so their edges may be other states than the real ones, or have other shapes.", "The remaining notes are on the crystal's structure and ground state.", "The magnetic order is undecided, since the lowest states are too close to rank with confidence.", "The gap depends on the order: in r²SCAN and on the same k-points, another state, with opposed spins and no net moment, has a gap that is 0.15 eV wider."], "on_the_method": {"known_error": "We have no test on magnets or on bands as narrow as its electrons' and holes', whose masses depend strongly on the functional, and whose real carriers often hop as small polarons."}}, "run_times": {"this_property": ["r²SCAN single point with band energies, 5 runs (8 atoms, 288 k-points, spin-polarised): from 37 s (bands at 110 k-points) to 66 s (bands at 320 k-points) on 16 vCPUs (Intel Xeon), summing to 4.3 min.", "BoltzTraP2, band interpolation and Boltzmann transport (8 atoms, 7 bands, 635 irreducible k-points): 9 s on 4 vCPUs (AMD EPYC).", "Together these used 70 vCPU-minutes."]}}